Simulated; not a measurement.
{"formula": "SrZr(AsO4)2", "space_group": "C2/m", "property": "relaxed structure and formation energy", "method": {"name": "r²SCAN", "program": "dft", "known_error": "On oxides and halides in our tests, it missed measured formation enthalpies by 0.07 eV per atom and volumes by 1% on average. Its competing phases and elements may have used any of our builds. Put on one zero, their energies agreed within 0.13 meV per atom in nine of ten, but about one magnetic run in fifty ended in another state."}, "notes": ["The hull is built from a list of measured and predicted phases of these elements, in the same method. Most of those were relaxed by a learned potential and then loosely by DFT, which in a few left the potential's cell as it was.", "In our tests the cohesive energies of 22 transition metals missed by 0.4 eV per atom on average, and a compound carries its elements' errors in proportion.", "A label such as O1 counts that element's sites, in the structure's order.", "Through its 6 O, Sr shares edges with 2 Zr, and corners with 6 As. Through its 6 O, Zr shares edges with 2 Sr, and corners with 6 As. Through its 4 O, As shares corners with 3 Sr and 3 Zr.", "Our list of phases has no other structure of this formula, so none was compared.", "The gap in r²SCAN is typically 20 to 30% too narrow, by our tests."], "caution": "Some of these results are doubtful; see the notes after them.", "values": {"formation_energy_eV_per_atom": -2.372, "energy_above_hull_meV_per_atom": 14, "cohesive_energy_eV_per_atom": 5.37, "band_gap_eV": 4.19, "gap_is_direct": true, "least_direct_gap_eV": 4.19, "density_g_per_cm3": 4.22, "volume_Å3_per_atom": 14.99, "magnetic_order": "none", "dimensions_of_bonding": 3, "is_polar": false, "nearest_neighbours_Å": {"As–O": 1.65, "Zr–O": 2.04, "Sr–O": 2.56}, "neighbours": {"Sr": "6 O (2 at 2.56 and 4 at 2.64 Å) [4 more O at 3.34 Å]", "Zr": "6 O (2 at 2.04 and 4 at 2.12 Å) [ZrO₆ octahedron, angles 83 to 97°]", "As": "4 O (1 at 1.65, 1 at 1.68 and 2 at 1.71 Å) [AsO₄ tetrahedron, angles 106 to 117°]", "O1": "1 As at 1.68 Å and 1 Zr at 2.04 Å (As–O–Zr 140°)", "O2": "1 As at 1.65 Å and 1 Sr at 2.56 Å", "O3": "1 As at 1.71 Å, 1 Zr at 2.12 Å (As–O–Zr 133°) and 1 Sr at 2.64 Å"}, "shortest_distances_of_other_pairs_Å": {"Sr–Zr": 3.8}, "lowest_mixture_of_other_formulas": [{"formula": "SrAs2O6", "space_group": "P6_3/mcm", "share_of_atoms": 0.75, "formation_energy_eV_per_atom": -1.934, "structure_is_from": "the Materials Project"}, {"formula": "ZrO2", "space_group": "P2_1/c", "share_of_atoms": 0.25, "formation_energy_eV_per_atom": -3.742, "structure_is_from": "the Materials Project"}], "energy_above_that_mixture_meV_per_atom": 14}, "structure": {"cell": {"a": 8.453, "b": 5.604, "c": 7.6, "beta": 92.16}, "sites": [["Sr", "2a", 0, 0, 0], ["Zr", "2c", 0, 0, 0.5], ["As", "4i", 0.3668, 0, 0.7289], ["O", "4i", 0.2377, 0, 0.5549], ["O", "4i", 0.2931, 0, 0.9268], ["O", "8j", 0.0197, 0.2511, 0.2941]], "relaxed_in": "r²SCAN", "before_relaxation": {"source": "a calculated one, made by putting other elements into a structure from the Materials Project or the Crystallography Open Database and relaxing it with the learned potential PET-OMat", "space_group": "C2/m", "cell": {"a": 8.67, "b": 5.68, "c": 7.666, "beta": 91.22}, "sites": [["Sr", "2a", 0, 0, 0], ["Zr", "2c", 0, 0, 0.5], ["As", "4i", 0.361, 0, 0.7288], ["O", "4i", 0.2315, 0, 0.5568], ["O", "4i", 0.2874, 0, 0.9296], ["O", "8j", 0.0254, 0.2502, 0.2956]]}}, "notes_on_the_results": {"notes": ["A learned potential took the relaxation's first steps, and DFT finished it. Its relaxation looked for no distortion of lower symmetry, except any that an order of spins or orbitals brings. A separate calculation of its harmonic phonons, in the same method, gave an imaginary mode. That may mean that the crystal would distort at 0 K. These values are for the structure as given.", "The formation energy is relative to fcc Sr (ferromagnetic in r²SCAN, unlike the real metal; the moments lower that metal by about 8 meV per Sr atom), ω-Zr (lower in r²SCAN than its usual form), black As (not its usual form) and O₂ molecules.", "No moments survive from a start with parallel spins.", "The band gap is direct, at the zone-boundary point k = (1, 0, 0). Here k is in the reciprocal axes of the conventional cell."]}, "run_times": {"relaxation_and_ground_state": ["The learned potential PET-MAD, first guess at the structure, which DFT may not use (12 atoms): 9 s on 4 vCPUs (Intel Xeon).", "r²SCAN single point, 2 runs (12 atoms): 15 s (48 k-points, spin-polarised) and 23 s (240 k-points) on 4 vCPUs (AMD EPYC).", "r²SCAN relaxation (12 atoms, 48 k-points, 6 steps): 12 s on 4 vCPUs (AMD EPYC).", "r²SCAN single point with band energies (12 atoms, 48 k-points, bands at 103 k-points): 8 s on 16 vCPUs (AMD EPYC).", "r²SCAN single point with band energies (12 atoms, 48 k-points, bands at 23 k-points): 15 s on 4 vCPUs (AMD EPYC).", "Together these used 7.1 vCPU-minutes."]}}